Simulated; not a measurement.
{"formula": "NiSi3P3", "space_group": "P2_1", "property": "surface energy and work function", "of": {"face": "(0 1 0)", "terminations": ["P, with 2 P at 0.32 Å beneath it as cut", "Si, with Si at 0.34 Å and 2 Si at 0.53 Å beneath it as cut"]}, "method": {"name": "r²SCAN on a slab", "program": "dft", "known_error": "In our r²SCAN tests, work functions were 0.2 eV too low on average and up to 0.7 (37 faces of 16 crystals), and five elements' mean surface energies within 21% of measurement; compounds' are untested."}, "notes": ["The slab has no spin, so any moment that Ni would take up at the face is left out.", "The surface stress is rough: in our test on one face of a metal, it went from 0.8 to 1.9 N/m with the mesh and the thickness.", "The slab's two sides differ, so its energy and stress are their means, and any pair of numbers is in the order of the terminations.", "The slab is bare and stoichiometric. A learned potential (PET-OMat) chose its cut and starting positions, from which r²SCAN relaxed it, with its middle held. A reconstruction may have been missed, and no other thickness was tried."], "values": {"mean_surface_energy_J_per_m2": 0.7, "work_function_eV": [5.38, 5.17], "mean_tensile_surface_stress_averaged_over_directions_N_per_m": 0.9, "outer_atoms_move_out_from_slab_middle_A": [{"P": -0.06}, {"Si": 0.0}]}, "structure": {"cell": {"a": 5.89, "b": 5.874, "c": 12.852, "beta": 90.16}, "sites": [["Ni", "2a", 0.0014, 0, 0.3776], ["Ni", "2a", 0.4828, 0.0605, 0.8836], ["Si", "2a", 0.0628, 0.5094, 0.9298], ["Si", "2a", 0.0915, 0.3738, 0.4533], ["Si", "2a", 0.1679, 0.4855, 0.1818], ["Si", "2a", 0.3582, 0.9632, 0.4302], ["Si", "2a", 0.3743, 0.9665, 0.7196], ["Si", "2a", 0.4711, 0.9319, 0.1737], ["P", "2a", 0.027, 0.1157, 0.6763], ["P", "2a", 0.1183, 0.1229, 0.9257], ["P", "2a", 0.1298, 0.0991, 0.2149], ["P", "2a", 0.3565, 0.5814, 0.6795], ["P", "2a", 0.4052, 0.6737, 0.9503], ["P", "2a", 0.4396, 0.5706, 0.4279]], "relaxed_in": "r²SCAN", "starting_structure": "a guess, made by putting other elements into another crystal's structure, and relaxing or resizing it with learned potentials", "slab": {"atoms": 56, "thickness_A": 11.7, "surface_cell": {"a": 5.89, "b": 12.85, "gamma": 90.2}}}, "ground_state": {"method": "r²SCAN", "program": "dft", "energy_above_hull_meV_per_atom": 76, "magnetic_order": "none"}, "notes_on_the_results": {"notes": ["The cut breaks 5.3 Si–P (2.29 to 2.36 Å), 2.6 Ni–P (2.37 to 2.47 Å) and 2.6 Ni–Si (2.32 to 2.46 Å) bonds per nm², for the two new faces together.", "Another cut of this face gives 0.74 J/m², as the mean of its two sides.", "The remaining notes are on the crystal's structure and ground state.", "The ground state's Fermi level lies about 0.5 eV above a gap of about 1.0 eV, with 4 electrons between them for every 28 atoms."]}, "run_times": {"this_property": ["The learned potential PET-OMat, first guess at the structure, which DFT may not use (28 atoms): 6 s on 4 vCPUs (AMD EPYC).", "The learned potential PET-OMat, screening and relaxations of candidate slabs, 3 runs (at most 112 atoms): from 92 s (1 face) to 9.3 min (13 faces) on 16 vCPUs, summing to 14 min.", "r²SCAN relaxation in a fixed cell, 6 runs (cell with vacuum): from 34 s (28 atoms, 49 k-points, 7 steps) to 8.3 min (112 atoms, 14 k-points, 13 steps) on 16 vCPUs (AMD EPYC), summing to 15 min.", "r²SCAN single point, 11 runs: from 33 s (28 atoms, 100 k-points, cell with vacuum) to 4.8 min (112 atoms, 30 k-points, cell with vacuum) on 16 vCPUs (AMD EPYC), summing to 20 min.", "r²SCAN single point with band energies (56 atoms, 50 k-points, bands at 22 k-points, cell with vacuum): 1.7 min on 16 vCPUs (AMD EPYC).", "Together these used 14 vCPU-hours.", "These runs were for 6 cuts of its faces together."]}}